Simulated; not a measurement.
{"formula": "OsS2", "space_group": "Pa-3", "property": "relaxed structure and ground state", "method": {"name": "r²SCAN", "program": "ABINIT 10.8.3", "in_general": "The crystal is relaxed with density functional theory in ABINIT, a plane-wave PAW code, using r²SCAN, a meta-GGA functional, with spin. DFT starts from a learned potential's guess (PET-MAD or PET-OMat) where that lies near the starting structure, and from the starting structure too where the guess goes far. A few collinear magnetic orders are tried wherever a moment survives, and the relaxation keeps the starting symmetry unless such an order lowers it. All this is at 0 K, for perfectly ordered crystals, without zero-point energy, spin–orbit coupling, a Hubbard U or long-range dispersion forces. ABINIT's PAW files are the JTH set, which was made with PBE."}, "values": {"volume_Å3_per_atom": 15.02, "density_g_per_cm3": 9.38, "formation_energy_eV_per_atom": -0.491, "band_gap_eV": 0.17, "least_direct_gap_eV": 0.45, "magnetic_order": "none"}, "structure": {"cell": {"a": 5.648}, "sites": [["Os", "4a", 0, 0, 0], ["S", "8c", 0.385, 0.385, 0.385]], "relaxed_in": "r²SCAN", "starting_structure": "a measured one from the Crystallography Open Database", "before_relaxation": {"space_group": "Pa-3", "cell": {"a": 5.619}, "sites": [["Os", "4a", 0, 0, 0], ["S", "8c", 0.3862, 0.3862, 0.3862]]}}, "measured": ["Measured at an unlisted temperature: a = 5.619 Å (Stingl et al., Zeitschrift für Kristallographie, 1992; COD 9008419). The relaxed volume is 1.6% larger. In the measured cell, the relaxed fractional coordinates put every atom within 0.02 Å of its measured place."], "notes_on_the_results": {"notes": ["Relaxed OsS₂: space group Pa-3, 12 atoms in the primitive cell, 15.02 Å³ per atom, 9.38 g/cm³", "Neighbours: Os has 6 S at 2.36 Å [OsS₆ octahedron, angles 86 to 94°]. S has 1 S at 2.25 Å and 3 Os at 2.36 Å. The shortest Os–Os distance is 3.99 Å.", "Formation energy: −0.491 eV per atom, from hcp Os (space group P6_3/mmc) and orthorhombic S₈ (space group Fddd).", "Magnetism: no moments survive from a start with parallel spins.", "Band gap (r²SCAN): 0.17 eV, indirect, from a point near k = (0.45, 0, 0) to Γ. The least direct gap is 0.45 eV, at Γ. Here k is in the reciprocal axes of the conventional cell."]}, "run_times": {"this_calculation": ["ABINIT, r²SCAN single point, 3 runs (12 atoms): from 92 s (108 k-points) to 1.9 min (32 k-points, spin-polarised, light settings) on 16 vCPUs (AMD EPYC), summing to 5.0 min.", "The learned potential PET-OMat, finite-difference Hessian to precondition DFT's relaxation (12 atoms): 14 s on 4 vCPUs (Intel Xeon).", "ABINIT, r²SCAN relaxation (12 atoms, 54 k-points, 2 steps): 2.1 min on 16 vCPUs (AMD EPYC).", "ABINIT, r²SCAN single point with band energies (12 atoms, 108 k-points, bands at 79 k-points): 3.5 min on 16 vCPUs (AMD EPYC).", "Together these used 2.9 vCPU-hours."]}}